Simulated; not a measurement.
{"formula": "SbOF", "space_group": "Pnma", "property": "point defect", "of": {"defect": "O on F's site"}, "method": {"name": "DD-RSH-CAM supercell at one k-point, with the atoms held where r²SCAN+rVV10 left them after a search in PBEsol, and corrected for its size", "program": "VASP 6.6.1, with our DFT code for the band gap and the permittivities, and pydefect 0.10.1 for the correction", "known_error": "This sort of defect wasn't checked systematically, but donors' levels deeper than 0.1 eV were 0.4 eV from measured ones on average, and anion vacancies' 0.2 eV."}, "notes": ["Charges from +1 to −1 were calculated, in a supercell of 48 atoms whose images lie 9.8 Å apart. There, at one mean-value k-point, away from Γ, VASP relaxed eight defect structures with PBEsol, and then, with r²SCAN+rVV10, the best at each charge that the defect held. A relaxation stops, often at its first step in the second functional, once it is predicted to gain under 4 meV more in the first or 8 meV in the second, and that gain is counted. One that runs out of steps may have up to 50 meV left. The size correction (after Kumagai and Oba) uses a static permittivity of 7 to 44 by axis.", "VASP then ran DD-RSH-CAM on four of the defect's structures and on the perfect cell, with the atoms held. Those are the states that were stable in r²SCAN or might become so, and the hybrid hasn't tested any other charge. The valence-band top is the perfect cell's highest level, moved by r²SCAN's step from its k-point to the true top, and the gap of 5.2 eV is DD-RSH-CAM's by our DFT code. These values leave out spin–orbit coupling, which narrows the ground state's gap by 0.03 eV. DD-RSH-CAM's share of exact exchange falls from 100% at short range to 26% at long range, which is the inverse of the crystal's electronic permittivity, and is half way between at 0.4 Å.", "Only the nearest neighbours are listed, so longer bonds may be left out.", "In our tests on nine oxides of Zn, Cd or main-group metals, DD-RSH-CAM's gap was always wider than the measured one, by 0.7 eV on average. So this gap may be too wide, and levels may lie nearer one edge or both than is given.", "The remaining notes are on the crystal's structure and ground state.", "The gap in r²SCAN+rVV10 is typically 20 to 30% too narrow, by our tests."], "caution": "Some of these results are doubtful; see the notes after them.", "values": {"host_band_gap_eV": 5.23, "stable_charges": [1, -1], "further_charges_may_be_stable": true, "transition_levels": [{"charges": "+1/-1", "above_valence_band_eV": 1.71, "below_conduction_band_eV": 3.51}]}, "structure": {"cell": {"a": 8.861, "b": 4.074, "c": 5.36}, "sites": [["Sb", "4c", 0.0718, 0.25, 0.2188], ["O", "4c", 0.4426, 0.25, 0.5891], ["F", "4c", 0.2666, 0.25, 0.0428]], "relaxed_in": "r²SCAN+rVV10", "starting_structure": "a measured one from the Crystallography Open Database"}, "ground_state": {"method": "r²SCAN+rVV10", "program": "our DFT code", "energy_above_hull_meV_per_atom": 0, "magnetic_order": "none"}, "notes_on_the_results": {"notes": ["As the Fermi level rises through the gap, the defect's charge goes from +1 to −1. (+1/−1) lies 1.71 eV above the valence-band top and 3.51 eV below the conduction-band bottom. It takes more than one electron at once, but there the charge 0 lies 0.06 eV higher, so near that a negative U isn't shown.", "Counting from the valence-band top, the study from r²SCAN+rVV10's energies, in HSE06's gap of 4.2 eV, has (+1/0) unsettled at 0.86 eV; (0/−1) at 0.95 eV. That puts (0/−1) 3.23 eV below HSE06's conduction-band bottom. That study's energy at a charge of 0 isn't plain r²SCAN's, whose self-interaction tends to spread a carrier. The trapped hole's energy is taken from its orbital, as calculated in the same structure without that carrier.", "At a charge of −1, it has 1 Sb at 1.92 Å, where F had 1 Sb at 1.97 Å, and lies 0.4 Å off the site. At a charge of +1, it has 2 Sb at 1.95 to 2.03 Å, where F had 1 Sb at 1.97 Å, and lies 1.4 Å off the site, and one F atom has moved 1.1 Å towards the defect's site.", "At a charge of +1, DD-RSH-CAM leaves a force of 2.2 eV/Å, net of any in the perfect cell, on an atom, so that state might gain up to some tenths of an eV by relaxing. With self-interaction taken out, the study in r²SCAN traps a hole 0.95 eV from the valence-band top, at a charge of 0. Methods can differ by half an eV or more on such a carrier, even on one structure."]}, "run_times": {"this_property": ["Our DFT code, r²SCAN DFPT permittivity and Born charges with their ground state (12 atoms, 48 k-points, further k-points of its own for the field's response): 11 s on 16 vCPUs (AMD EPYC).", "Our DFT code, RPA@r²SCAN dielectric matrix at one q-point with its ground state (12 atoms, 4 k-points, 807 empty bands, 150 eV screening cutoff): 17 s on 16 vCPUs (AMD EPYC).", "Our DFT code, DD-RSH-CAM single point (12 atoms, 32 k-points): 39 s on 16 vCPUs (AMD EPYC).", "Our DFT code, DD-RSH-CAM's screened stand-in single point with band energies (12 atoms, 32 k-points, bands at 3 k-points): 56 s on 16 vCPUs (AMD EPYC).", "Our DFT code, r²SCAN single point, 2 runs (12 atoms): 7 s (48 k-points) and 9 s (180 k-points) on 4 vCPUs (AMD EPYC).", "Our DFT code, r²SCAN single point with band energies, 4 runs (12 atoms): from 9 s (48 k-points, bands at 6 k-points) to 19 s (48 k-points, bands at 84 k-points) on 4 vCPUs (AMD EPYC), summing to 52 s.", "Our DFT code, HSE06 single point with band energies (12 atoms, 32 k-points, bands at 3 k-points): 36 s on 16 vCPUs (AMD EPYC).", "Our DFT code, r²SCAN DFPT Γ-point phonons, permittivity and Born charges with their ground state (12 atoms, 48 k-points, further k-points of its own for the field's response): 24 s on 16 vCPUs (AMD EPYC).", "pydefect, finite-size charge corrections, 13 runs: 2 to 4 s each on 4 vCPUs, summing to 35 s.", "Its runs, timed or not, include those on the perfect crystal, and the semilocal search for the defect's structures."]}}